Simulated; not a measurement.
{"formula": "La2PtSn2", "space_group": "C2/m", "property": "electric field gradients and quadrupole couplings", "method": {"name": "r²SCAN", "program": "dft", "known_error": "These runs use's own PAW data, which differ from the ground state's."}, "notes": ["The gradients are for atoms at rest. Vzz is the tensor's principal value of largest size. A coupling is the size of eQVzz/h, for the isotope's tabulated quadrupole moment Q (Stone, IAEA, INDC(NDS)-0833, 2021). A site's number counts its element's sites in the structure's order.", "Spin–orbit coupling is left out, which can move the gradients at and beside Pt and Sn. In our tests it moved some heavy elements' by next to nothing, and Bi's in Bi₂Se₃ by over half.", "We haven't compared a gradient at Pt with measurement, so the known error doesn't cover it."], "caution": "Some of these results are doubtful; see the notes after them.", "values": {"sites": {"La1": {"Vzz_1e21_V_per_m2": 5.5, "asymmetry": 0.55, "isotope": "139La", "quadrupole_coupling_size_MHz": 27.4, "highest_NQR_line_MHz": 5.68}, "La2": {"Vzz_1e21_V_per_m2": 5.79, "asymmetry": 0.63, "isotope": "139La", "quadrupole_coupling_size_MHz": 28.8, "highest_NQR_line_MHz": 5.92}, "Pt": {"Vzz_1e21_V_per_m2": 13.8, "asymmetry": 0.47, "Vzz_axis": "towards a neighbouring Sn"}, "Sn1": {"Vzz_1e21_V_per_m2": 19.5, "asymmetry": 0.28}, "Sn2": {"Vzz_1e21_V_per_m2": 15.8, "asymmetry": 0.37}}}, "structure": {"cell": {"a": 11.446, "b": 4.703, "c": 11.864, "beta": 120.52}, "sites": [["La", "4i", 0.0653, 0, 0.3742], ["La", "4i", 0.3257, 0, 0.8326], ["Pt", "4i", 0.3973, 0, 0.1686], ["Sn", "4i", 0.1063, 0, 0.9518], ["Sn", "4i", 0.3618, 0, 0.3831]], "relaxed_in": "r²SCAN", "starting_structure": "a guess, made by putting other elements into a known structure and scaling its cell"}, "ground_state": {"method": "r²SCAN", "program": "dft", "energy_above_hull_meV_per_atom": 16, "magnetic_order": "none"}, "notes_on_the_results": {"notes": ["By Löwdin's projections in the DFT code, Pt's d orbitals hold 8.99 electrons, and dxy + dx²−y² − (dxz + dyz)/2 − dz² is −0.01, with z along the axis of Vzz. These counts move charge from anions to cations, so they compare only between sites with like neighbours, and to about 0.03 electron. A positive imbalance makes Vzz more positive, but uneven p orbitals, which aren't counted, often outweigh it.", "The gradient at Pt is what is left of large parts that cancel.", "At La1, La2, Sn1 and Sn2, a coarser mesh of k-points may change the gradient by up to a quarter, or by 0.04 × 10²¹ V/m² where it is small.", "The remaining notes are on the crystal's structure and ground state.", "The crystal's relaxation moved far from the starting structure."]}, "run_times": {"this_property": ["r²SCAN single point with electric field gradients (10 atoms, 1,512 k-points): 1.7 min on 16 vCPUs (Intel Xeon).", "r²SCAN single point with electric field gradients on a coarser k-mesh as a check (10 atoms, 800 k-points): 4.8 min on 4 vCPUs (Intel Xeon).", "r²SCAN single point (10 atoms, 450 k-points): 31 s on 16 vCPUs (Intel Xeon).", "Together these used 54 vCPU-minutes."]}}